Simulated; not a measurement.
{"series": "On the (110) face of a rutile dioxide, a metal atom takes 3 OCH₃", "what_changes": "the compound", "about": "These values are gathered from the members' own records, and the series may have further members that aren't given here. A pair of members is compared in the methods that have both. The methods disagree on it if two put it in opposite orders, each by more than any stated margin, and it's otherwise too close to tell if one is within that margin. Signs are counted likewise. A percentage is null where the mean size is within the margin. Agreement between methods doesn't show that they're right.", "quantities": [{"quantity": "the energy to take up the last ligand from its acid, in eV", "methods_and_checks": ["A model of a step in thermal atomic layer etching. Materials and reagents are varied systematically, so this pair needn't be a known or workable etch. Each value is the energy of its equation's right side less the left, so a large positive one is a very unfavourable step. What isn't in square brackets is a gas. Each gas is the one written molecule, though some would condense or form dimers, as those of Al and Ga do strongly. Plane-wave PAW DFT, with no zero-point terms. Learned potentials proposed the structures, r²SCAN+rVV10 converged them, and any other method is a single point on those. RPBE has no dispersion term, so can put a state that dispersion binds, as it does a large adsorbed molecule, far too high. This sort missed our check against whether acetylacetone etches oxide powders continuously, a little or not at all, which tests only an order. Over 9 cases, the energy of an atom's whole removal from one flat face in r²SCAN+rVV10 put 7 of 20 like pairs (35%) in the measured order, where the mark was 75% and chance gives 50%. So these energies alone don't tell which oxides an acid etches. No other acid was tested. Split afterwards, 4 of 6 pairs of one valence were right, but only 3 of the other 14. The likely reason is that these energies lack the entropy of the gas that is used up, and so favour a metal that takes more ligands. With two or more ligands on the atom, one search alone can miss a far lower form. "], "members": [{"member": "SnO₂", "note": "[Sn with 2 OCH₃, 2 H] + CH₃OH → [Sn with 3 OCH₃, 3 H]. With 2 OCH₃, 1 of the surface's own O has changed site. That state's energy includes this, on which the methods can differ much. With 3 OCH₃, the Sn atom has moved 5.7 Å from its site, and is already partly removed. By a learned potential, the surface with 2 OCH₃ on its Sn atom and 2 H on its O atoms is metastable by about 1.6 eV. Its own record lists a doubt.", "r²SCAN+rVV10": -1.73, "HSE06-D3(BJ)": -1.62, "ωB97M-V": -1.8}, {"member": "TiO₂", "note": "[Ti with 2 OCH₃, 2 H] + CH₃OH → [Ti with 3 OCH₃, 3 H]. With 2 OCH₃, 1 of the surface's own O has changed site. That state's energy includes this, on which the methods can differ much. With 3 OCH₃, the Ti atom has moved 5.2 Å from its site, and is already partly removed. By a learned potential, the surface with 2 OCH₃ on its Ti atom and 2 H on its O atoms is metastable by about 1.1 eV. Its own record lists a doubt.", "r²SCAN+rVV10": -1.73, "rev-vdW-DF2": -1.61, "RPBE": -1.17, "ωB97M-V": -1.69}]}]}